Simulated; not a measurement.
{"formula": "MnPd5In2", "space_group": "Fmmm", "property": "magnetocrystalline anisotropy and orbital moments", "method": {"name": "r²SCAN with spin–orbit coupling, in the projected form, by second variation, summed by tetrahedra", "program": "dft", "known_error": "On 20 ferromagnetic metals in our tests, given their measured structures and orders, it had the measured easy direction for 16 and the anisotropy constant within a factor of two for 10, but another order can reverse its sign. r²SCAN has no unique form for spins that can tilt. On 60 random magnets with small cells, in the DFT code but with smearing, older PAW data and coarser k-meshes, the spin–orbit part in its multicollinear form, which we trust less, differed from the projected form's by a median of 21%, and had the other sign for 6. In the projected form, second variation came within 10% of self-consistent runs for 56 of the 58 of those that had both."}, "notes": ["In the calculated order, spins are opposed in all of the Mn–Mn pairs at 4.75 Å and in none at 5.99 Å. The real crystal's pattern can be another.", "An element's sites are numbered as they come in the structure.", "The remaining notes are on the crystal's structure and ground state.", "r²SCAN can give a metal moments that are too large, or that the real one lacks, and can choose the wrong order."], "caution": "Some of these results are doubtful; see the notes after them.", "values": {"anisotropy_constant_MJ_per_m3": 0.038, "anisotropy_energy_meV_per_magnetic_atom": 0.031, "easy_axis": "c", "hard_axis": "a", "direction_is_clear_of_the_k_point_error": true, "orbital_moments_μB": {"spins along c": {"Mn": 0.015, "Pd1": 0.012}, "spins along b": {"Mn": 0.016, "Pd1": 0.011}}}, "structure": {"cell": {"a": 5.99, "b": 7.365, "c": 11.712}, "sites": [["Mn", "4a", 0, 0, 0], ["Pd", "4b", 0, 0, 0.5], ["Pd", "16j", 0.25, 0.25, 0.1228], ["In", "8i", 0, 0, 0.2567]], "relaxed_in": "r²SCAN", "starting_structure": "a calculated one from the Alexandria database"}, "ground_state": {"method": "r²SCAN", "program": "dft", "energy_above_hull_meV_per_atom": 74, "magnetic_order": "antiferromagnetic"}, "notes_on_the_results": {"notes": ["Spin–orbit coupling is added to the collinear state by second variation. In r²SCAN the spin moments within atomic spheres are Mn ±4.30, Pd1 ±0.12 μB.", "The easiest direction is c. Spins along b cost 0.0307 meV per magnetic atom more, and along a, the hardest, 0.1199. The barrier between the first two is K = 0.0380 MJ/m³, to within about 0.0124 from the k-points and how they are summed.", "In meV per magnetic atom, the energy along b less that along c is made of +0.0145 from spin–orbit coupling in second variation with smearing, −0.0055 from removing the smearing and +0.0217 from the dipolar fields between the atoms (without a sample's shape). Half the change in each element's spin–orbit energy is Mn +0.1054, Pd −0.0852, In −0.0053. That splits what two elements cause together equally between them, and would add up to the first part if second order were exact.", "Orbital moments are means over a site's atoms, projected on orthogonalised (Löwdin) atomic orbitals, in second variation, and positive where parallel to the atom's spin.", "The elements' parts nearly cancel, so second variation may be far off a self-consistent result.", "The dipolar part is summed over the spin density of the run without spin–orbit coupling. It leaves out each atom's field on itself, taking an atom to be all the points that lie nearest to it. With touching spheres as the atoms, it would be +0.0223 meV per magnetic atom, in place of +0.0217.", "In its projected form, r²SCAN sees the spin density only along the direction that is being tested, so a tilt of the spins away from that direction has no exchange field.", "The finest k-mesh has 1,728 points. The directions' energies are summed on it by tetrahedra, which have no smearing but converge more slowly with the k-mesh. The density, the spin and orbital moments and the elements' shares have a Gaussian smearing of 0.1 eV. The PAW data and the cutoff, of 528 eV, are the defaults of the DFT code.", "The anisotropy is for 0 K, and includes the dipolar energy. We haven't tested the orbital moments against measurements. The anisotropy belongs to the distorted crystal, and can be quite different in space group I4/mmm, with which the relaxation began.", "The remaining notes are on the crystal's structure and ground state.", "The crystal's relaxation began in space group I4/mmm with 8 atoms in the primitive cell, and didn't keep that symmetry."]}, "run_times": {"this_property": ["r²SCAN single point (16 atoms, 216 k-points, spin-polarised): 66 s on 8 vCPUs (Intel Xeon).", "NumPy and SciPy, dipolar sum over the spin density: 10 s on 8 vCPUs (Intel Xeon).", "r²SCAN single point with force-theorem magnetic anisotropy, continued from the converged state (16 atoms, 216 k-points, 1,728-point k-mesh for the non-self-consistent bands, spin-polarised): 11 min on 8 vCPUs (Intel Xeon).", "Together these used 1.7 vCPU-hours."]}}